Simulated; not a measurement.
{"formula": "Sr2LaGaO5", "space_group": "Fmmm", "property": "point defect", "of": {"defect": "La on Sr's site", "site": ["Sr", "8g", 0.1734, 0, 0]}, "method": {"name": "r²SCAN supercell at one k-point, searched from several starting structures in PBEsol, corrected for its size, and set against HSE06's band edges", "program": "VASP 6.6.1, with our DFT code for the band edges and the permittivity, and pydefect 0.10.1 for the correction"}, "notes": ["This La has its usual valence at a charge of +1, so at −3 the last electrons may be trapped on the host's atoms beside it. Only the nearest neighbours are listed, so longer bonds may be left out. HSE06 often makes so wide a gap too narrow, by a few tenths of an eV or, in the widest, by over 2 eV, so levels may lie further from one edge or both than is given, and one just inside the true gap may be missed. The edges' error also passes into the formation energies of charged states, and of those with a shallow or localised carrier.", "The remaining notes are on the crystal's structure and ground state.", "The gap in r²SCAN is typically 20 to 30% too narrow, by our tests."], "caution": "Some of these results are doubtful; see the notes after them.", "values": {"host_band_gap_eV": 4.99, "stable_charges": [1, 0], "further_charges_may_be_stable": true, "transition_levels": [{"charges": "+1/0", "above_valence_band_eV": null, "below_conduction_band_eV": null}], "formation_energy_with_fermi_level_at_valence_band_top_eV": {"+1": -2.69, "0": null}, "formation_energy_with_fermi_level_in_mid_gap_eV": -0.2, "growth_for_these_energies": {"favours_the_defect": "most", "chemical_potentials_from_elements_at_0_K_eV": {"La": -3.49, "Sr": -2.14}, "in_equilibrium_with": ["solid SrO from the Materials Project", "solid SrLaGaO₄ from the Materials Project", "solid SrGa₄ from the Materials Project", "solid La₃GaO₆ from the Materials Project"]}, "opposite_growth": {"chemical_potentials_from_elements_at_0_K_eV": {"La": -7.61, "Sr": -4.85}, "in_equilibrium_with": ["O₂ gas at 1000 K and 1 bar", "solid SrLaGaO₄ from the Materials Project", "solid Sr₄Ga₂O₇ (structure by analogy)"], "adds_to_formation_energy_eV": 1.41}, "unpaired_electrons": {"+1": 0, "0": 1}}, "structure": {"cell": {"a": 9.583, "b": 9.702, "c": 11.353}, "sites": [["Sr", "8f", 0.25, 0.25, 0.25], ["Sr", "8g", 0.1734, 0, 0], ["La", "8h", 0, 0.3208, 0], ["Ga", "8i", 0, 0, 0.2486], ["O", "8e", 0.25, 0.25, 0], ["O", "16m", 0, 0.1474, 0.1463], ["O", "16n", 0.1429, 0, 0.356]], "relaxed_in": "r²SCAN", "starting_structure": "a calculated one from the Materials Project"}, "ground_state": {"method": "r²SCAN", "program": "our DFT code", "energy_above_hull_meV_per_atom": 4, "magnetic_order": "none"}, "notes_on_the_results": {"notes": ["Charges from +1 to −3 were calculated, in a supercell of 72 atoms whose images lie 9.7 Å apart. There, at one mean-value k-point, away from Γ, VASP relaxed 21 defect structures with PBEsol, and then, with r²SCAN, the best at each charge that the defect held. A relaxation stops, often at its first step in the second functional, once it is predicted to gain under 4 meV more in the first or 8 meV in the second, and that gain is counted. One that runs out of steps may have up to 50 meV left. The size correction (after Kumagai and Oba) uses a static permittivity of 36 to 53 by axis. Of two sites it is on the one that is lowest at a charge of +1, by 0.24 eV in PBEsol. Its other charges were started only there, and on another site its levels may differ.", "Aligned by the mean electrostatic potential, HSE06's valence-band top lies 0.73 eV below r²SCAN's, and its conduction-band bottom 0.28 eV above r²SCAN's, whose gap is 3.98 eV with the supercell's settings. Unless it is said below, a deep level stays put while those edges move, so its depth changes by that edge's shift.", "At a charge of +1, it has 8 O at 2.35 to 2.80 Å, where Sr had 8 O at 2.40 to 2.75 Å. At a charge of −1, it has 8 O at 2.34 to 2.81 Å, where Sr had 8 O at 2.40 to 2.75 Å, and one O atom has moved 0.9 Å off its site. At a charge of −3, it has 7 O at 2.24 to 2.77 Å, where Sr had 8 O at 2.40 to 2.75 Å (of which 1 O is now 3.13 Å away), and lies 0.3 Å off the site, and 2 O atoms have moved 0.9 to 1.0 Å off their sites. At a charge of 0 the defect has the localised electron. It is shared by two La, which close from 3.44 to 3.30 Å and hold 42% of its orbital each.", "These energies put the crystal 4 meV per atom above its competing phases of other formulas, which is within the functional's error, so it is taken as level with them, which narrows the chemical potentials' range or fixes them.", "The following capture's numbers are only for information, and aren't settled, since the energy of one of its two charges isn't. At a charge of −3 the defect can capture a hole from the valence-band top, which frees 4.06 eV. The atoms then move, by 10.7 amu^½ Å in mass-weighted distance, and give 1.41 eV to phonons, so the emission peaks at 2.65 eV. Of that relaxation, 0.30 eV is the correction for the cell's size, mostly for the ions' polarisation beyond it. The motion and its forces are only those within the cell. By the forces that set off that motion, the phonons' mean energy is 35 meV, and so the Huang–Rhys factor is 41. That makes the band 0.52 eV wide at half its height in the cold, and 0.68 eV at 300 K. The two states' parabolas cross 1.2 eV up, which is the classical barrier to capture without light. Any error in HSE06's gap passes into these energies. This capture is at the level (−2/−3), 4.06 eV above the valence-band top and 0.93 eV below the conduction-band bottom. That isn't among the levels above, since the state at a charge of −2 misses being stable by 0.32 eV where it comes nearest. In that state, with one unpaired electron and 75% of the atoms' spin on one Ga, one La and two O, it has 8 O at 2.26 to 2.91 Å, where Sr had 8 O at 2.40 to 2.75 Å, and one O atom has moved 0.9 Å off its site.", "At a charge of −2 and −3 at least one starting structure didn't settle, or rearranged the whole cell, and is left out. Where La has a partly filled d or f shell, its levels are less sure, since r²SCAN misplaces such a shell. Much of the conduction-band bottom lies on La, whose 4f levels r²SCAN misplaces, so the defect's levels are less sure than usual.", "At a charge of 0 the electron settles on La, whose empty 4f levels r²SCAN puts too low, so that charge's energy and levels aren't settled. Whether a charge more negative than 0 is stable isn't known, since that turns on an energy that this method can't give.", "These numbers aren't settled, and are only for information. With the Fermi level at the valence-band top, the formation energy came out at 1.44 eV at a charge of 0, 5.68 eV at −1, 10.39 eV at −2 and 14.45 eV at −3. A localised carrier's energy is from an orbital of the distorted cell without it, and moves with its band edge from r²SCAN to HSE06. Counted from the valence-band top, the runs put the level (+1/0) at 4.14 eV, the level (0/−1) at 4.24 eV and the level (−1/−3) at 4.38 eV.", "O₂ is taken as no richer than at 1000 K and 1 bar, and all else is at 0 K. With the Fermi level less than 2.69 eV above the valence-band top its energy is below zero, so it would form until it had pushed the Fermi level back."], "on_the_method": {"known_error": "This sort of defect wasn't checked systematically, but donors' levels deeper than 0.1 eV were 0.4 eV from measured ones on average, and anion vacancies' 0.6 eV; formation energies were 0.5 eV off for Schottky and Frenkel pairs, nearly all in halides, and a like calculation of neutral oxygen vacancies was 0.8 eV off."}}, "run_times": {"this_property": ["Our DFT code, r²SCAN single point (18 atoms, 32 k-points): 14 s on 4 vCPUs (Intel Xeon).", "Our DFT code, HSE06 single point with band energies (18 atoms, 3×3×3 k-mesh, bands at 2 k-points): 72 s on 16 vCPUs (Intel Xeon).", "Our DFT code, r²SCAN single point with band energies (18 atoms, 75 k-points, bands at 4 k-points): 26 s on 4 vCPUs (Intel Xeon).", "Our DFT code, r²SCAN DFPT Γ-point phonons, permittivity and Born charges with their ground state (18 atoms, 32 k-points, further k-points of its own for the field's response): 35 s on 16 vCPUs (AMD EPYC).", "pydefect, finite-size charge corrections, 31 runs: 2 to 4 s each on 4 vCPUs, summing to 70 s.", "Its runs, timed or not, include those on the perfect crystal, and any on an element, but not those behind its hull of competing phases."]}}